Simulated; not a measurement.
{"formula": "Ca3Sc2Ge3O12", "space_group": "Ia-3d", "property": "effective masses", "method": {"name": "r²SCAN without spin–orbit coupling or phonons, as the bare bands' conductivity masses, averaged over each edge's carriers at 300 K", "program": "The DFT code and BoltzTraP2 26.3.1", "known_error": "We have no test on bands as narrow as its holes', whose masses depend strongly on the functional, and whose real carriers often hop as small polarons, while in our tests the electrons' masses of 12 semiconductors were 8% off HSE06's."}, "notes": ["The distance to the next band is the least at one k-point, among the states within 0.1 eV of the edge.", "The remaining notes are on the crystal's structure and ground state.", "The gap in r²SCAN is typically 20 to 30% too narrow, by our tests."], "structure": {"cell": {"a": 12.511}, "sites": [["Ca", "24c", 0.125, 0, 0.25], ["Sc", "16a", 0, 0, 0], ["Ge", "24d", 0.375, 0, 0.25], ["O", "96h", 0.0349, 0.0528, 0.6552]], "relaxed_in": "r²SCAN", "starting_structure": "a measured one from the Crystallography Open Database"}, "values": {"electron_mass_mₑ": 0.48, "electron_density_of_states_mass_mₑ": 0.47, "effective_density_of_conduction_states_at_300_K_per_cm3": 8.2e+18, "conduction_bottom_at": "Γ", "distance_to_the_next_conduction_band_eV": 1.07, "hole_mass_mₑ": 3.7, "hole_density_of_states_mass_mₑ": 5.2, "effective_density_of_valence_states_at_300_K_per_cm3": 3e+20, "valence_top_at": "H", "distance_to_the_next_valence_band_eV": 0.0}, "ground_state": {"method": "r²SCAN", "program": "dft", "energy_above_hull_meV_per_atom": 0, "magnetic_order": "none"}, "notes_on_the_results": {"notes": ["Two bands meet at the valence top, to within 5 meV."]}, "run_times": {"this_property": ["r²SCAN single point with band energies, 6 runs (80 atoms, 3×3×3 k-mesh): from 14 s (bands at 8 k-points) to 6.2 min (bands at 320 k-points) on 16 vCPUs (AMD EPYC), summing to 13 min.", "BoltzTraP2, band interpolation and Boltzmann transport (80 atoms, 27 bands, 63 irreducible k-points): 5 s on 4 vCPUs (Intel Xeon).", "Together these used 3.6 vCPU-hours."]}}